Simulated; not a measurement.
{"material": "amorphous SiO₂/largely crystalline HfO₂ with an oxide layer of 50% Ba and 50% Nd", "family": "dipole layers between amorphous silica and largely crystalline hafnia", "design": {"dopant": "Ba", "codopant": "Nd", "share": 50}, "added_cations_1e14_per_cm2": {"Ba": 3.63, "Nd": 3.63}, "method": "Learned potentials made this structure. NEP89 quenched the two films, and PET-MAD relaxed them, and then, with every mass set to 25 u, melted the middle of the stack at 5000 K, held it at 3200 K for 4.5 ps, cooled it to 1400 K in 9 ps and then to 100 K, and relaxed it. r²SCAN in our DFT code at 500 eV (PAW, Γ point, dipole correction) then relaxed it for up to 12 steps, towards 0.12 eV/Å. Atoms tagged 0 stayed where the potentials put them, and those tagged 2 moved as one body. The undoped stacks' and crystalline oxides' values were calculated beforehand in our DFT code, with the same PAW files. A threshold shift is the vacuum step of a blank, which is the same stack with a layer of HfO₂, less this stack's. The learned potential is poor for open 4f shells, so it melted La in place of Nd, and only the DFT relaxation tells the two apart. There Nd is trivalent, with its 4f electrons held in the core, so their levels are left out of the gap.", "check_against_measurements": "This method missed its check: for six elements, differences between mean shifts were 0.32 V off, where 0.25 was allowed and predicting no change gives 0.44. That supports a large change's direction, and not its size. The other quantities are unchecked. No measured shift was compared for Ba. No measured shift was compared for Nd.", "limits": "There is no silicon channel, gate metal or fixed charge, and the layer was put at the interface by hand. The potentials have no explicit long-range electrostatics. PET-MAD's energies favour large dipoles more than r²SCAN's do, so it probably exaggerates differences between layers. The slab's free faces can set its gap. The melt's height is fixed by an assumed volume for each oxide, which the added thickness mostly repeats.", "note": "This is one small glass. Its step scatters from glass to glass by 0.6 to 1.2 V, depending on the layer, so only the mean of many is a prediction. A state's shares are as our DFT code divides it among the atoms, and another division would give other shares.", "caution": "Some of these results are doubtful; see the notes after them.", "zero_of_the_shifts": "The blank only adds HfO₂ to HfO₂, which should shift nothing, yet its vacuum step lies 0.26 ± 0.05 V from that of the stack with no layer, for an unknown cause. So the zero of these shifts is unsure by about that much, and those from the blank were mostly more negative than the measured ones.", "threshold_shift_of_all_cells_V": {"mean": -1.04, "standard_error": 0.076, "cells": 128, "mean_from_the_stack_with_no_layer": -0.775}, "r2SCAN": {"vacuum_step_hafnia_less_silica_eV": -0.431, "slab_gap_eV": 4.149, "highest_filled_state_shares": {"O": 0.95, "Si": 0.0, "Hf": 0.02, "Ba": 0.02, "Nd": 0.01}, "lowest_empty_state_shares": {"O": 0.6, "Si": 0.12, "Hf": 0.01, "Ba": 0.04, "Nd": 0.23}, "threshold_shift_V": -0.585, "largest_force_left_eV_per_angstrom": 0.219, "dopants": {"Ba": {"effective_coordination_number": 5.8, "oxygen_bond_angstrom": 2.717, "share_of_its_oxygens_on_Si": 0.6, "share_of_its_oxygens_on_Hf": 0.45}, "Nd": {"effective_coordination_number": 5.04, "oxygen_bond_angstrom": 2.344, "share_of_its_oxygens_on_Si": 0.53, "share_of_its_oxygens_on_Hf": 0.47}}, "Si_O_Si_bridges": 42, "oxygens_on_one_Si": 12, "O_O_bonds": 0}, "structure_from_the_learned_potentials": {"cell_angstrom": [10.5, 10.5, 30.0], "elements": "O Si O O O Si Si Si Si O O Si O O O O Si O O O O O O Si O Si O O O O O Si O O O O Si O O Si O O Si O Si Si O O O Si Si Si Si O Si Si O Si O O O Si Si O O O O O O O O O O Hf O O O Hf Hf Hf O O O Hf O O O O Hf Hf Hf Hf O Hf Hf O O O O O Hf Hf O O O Hf Hf Hf O O O O O O O Hf O O O O O O O Hf O O Hf Hf Hf O O Hf O O O O Hf O O O O O O Hf Ba Ba O Nd O Ba Nd O Nd Ba O O O O O O O Nd", "tags": "100111011111110000011000110101110111101010111000010100011101000001110001222211122121211111112122112221212221222211121112211212122111221122112212111111111111111111", "positions_angstrom": [[4.79, 9.214, 12.26], [4.524, 10.298, 6.078], [1.972, 4.996, 6.624], [3.346, 10.362, 10.227], [9.907, 4.113, 11.097], [4.137, 2.085, 13.766], [3.104, 3.962, 7.194], [8.754, 4.89, 10.347], [6.06, 8.922, 11.298], [0.628, 8.216, 10.788], [8.234, 5.73, 13.256], [0.757, 9.098, 12.219], [3.672, 1.112, 12.506], [5.776, 2.149, 13.893], [4.598, 0.019, 7.716], [3.506, 0.895, 5.415], [0.924, 6.164, 7.09], [7.426, 4.479, 6.471], [9.435, 8.549, 8.788], [3.648, 3.589, 13.344], [7.048, 10.167, 11.574], [1.912, 10.171, 7.02], [0.801, 6.593, 8.659], [9.848, 1.529, 6.422], [4.739, 3.379, 10.65], [8.859, 4.808, 14.512], [3.828, 8.836, 5.854], [8.673, 1.851, 12.015], [4.62, 3.964, 6.527], [3.396, 5.358, 11.368], [2.057, 3.231, 10.587], [10.282, 7.46, 9.626], [3.237, 8.404, 8.373], [6.75, 1.501, 16.274], [6.67, 7.393, 14.474], [3.082, 6.102, 13.858], [3.53, 10.162, 11.857], [7.57, 10.186, 7.672], [10.416, 4.43, 14.389], [2.565, 8.672, 6.898], [0.307, 0.111, 12.154], [9.697, 3.078, 6.829], [6.567, 2.743, 15.2], [6.756, 7.54, 11.797], [6.769, 6.53, 13.114], [2.15, 1.126, 6.298], [9.974, 0.565, 7.736], [9.91, 5.659, 6.706], [6.497, 2.114, 7.058], [3.332, 4.109, 10.263], [7.138, 0.727, 6.488], [7.758, 1.028, 11.057], [8.919, 4.444, 7.177], [8.658, 4.427, 8.796], [4.135, 9.626, 9.001], [6.247, 3.521, 10.124], [5.47, 8.977, 9.761], [3.964, 5.14, 12.95], [6.092, 4.233, 8.674], [0.152, 8.161, 13.371], [2.488, 2.455, 7.194], [8.942, 10.105, 8.554], [6.124, 3.7, 7.13], [1.508, 7.546, 6.416], [8.492, 1.073, 5.643], [7.254, 4.547, 10.902], [8.84, 0.385, 9.944], [9.213, 6.474, 10.35], [3.309, 4.565, 8.66], [6.03, 0.002, 5.542], [0.724, 1.404, 5.565], [6.789, 1.986, 10.148], [3.469, 2.862, 22.767], [5.219, 3.978, 23.048], [10.472, 5.388, 22.566], [5.212, 5.349, 24.517], [1.937, 6.675, 20.148], [8.26, 0.491, 17.141], [6.973, 5.501, 20.376], [6.972, 1.395, 24.158], [6.97, 0.138, 22.576], [10.445, 4.508, 18.868], [1.718, 0.099, 24.53], [6.695, 0.326, 20.462], [6.966, 8.112, 22.759], [3.454, 1.513, 15.083], [1.647, 9.525, 20.956], [3.44, 9.169, 18.847], [1.53, 8.504, 18.099], [3.464, 10.459, 20.44], [0.132, 5.863, 20.4], [1.52, 3.067, 19.169], [3.457, 5.389, 22.567], [8.764, 3.153, 19.047], [8.723, 3.977, 23.051], [8.716, 5.352, 24.518], [10.3, 2.129, 20.051], [5.314, 4.313, 20.988], [8.724, 0.099, 24.528], [5.22, 0.1, 24.531], [5.217, 9.23, 23.058], [3.502, 5.341, 20.457], [3.466, 0.138, 22.574], [3.298, 4.065, 18.986], [10.472, 2.862, 22.769], [3.463, 6.64, 24.152], [1.72, 3.979, 23.055], [0.077, 0.226, 20.442], [10.471, 0.14, 22.57], [10.465, 8.114, 22.762], [5.223, 2.542, 24.578], [1.712, 7.792, 24.582], [8.805, 6.784, 20.615], [2.084, 6.981, 16.959], [6.822, 9.634, 18.834], [3.47, 1.393, 24.158], [7.226, 4.415, 18.65], [10.274, 9.784, 18.733], [8.569, 4.157, 20.898], [1.722, 2.542, 24.585], [5.217, 7.79, 24.58], [1.532, 9.587, 16.53], [1.603, 3.18, 17.18], [6.964, 6.642, 24.147], [10.374, 7.18, 18.585], [6.962, 5.388, 22.562], [5.314, 8.211, 18.88], [8.717, 9.23, 23.054], [10.471, 1.391, 24.158], [4.996, 6.632, 20.05], [5.074, 7.6, 17.057], [8.728, 8.276, 19.106], [6.973, 2.863, 22.764], [8.713, 7.792, 24.579], [5.227, 9.324, 20.924], [1.623, 4.214, 20.952], [1.715, 9.23, 23.055], [3.465, 8.113, 22.768], [4.979, 1.232, 20.022], [9.377, 2.136, 17.352], [1.716, 5.35, 24.528], [8.72, 2.543, 24.585], [8.428, 8.779, 17.105], [10.465, 6.644, 24.152], [0.893, 5.747, 12.383], [4.376, 2.193, 17.52], [2.38, 9.208, 12.485], [6.56, 5.91, 16.703], [7.726, 1.47, 19.23], [0.778, 1.451, 15.373], [0.708, 5.289, 16.687], [8.83, 5.84, 15.808], [8.869, 8.466, 14.926], [3.458, 8.33, 15.108], [7.094, 7.016, 18.818], [8.728, 9.67, 20.832], [5.674, 3.859, 15.966], [2.139, 1.185, 19.548], [5.559, 5.459, 13.011], [7.952, 3.487, 14.765], [9.037, 0.137, 15.383], [0.193, 1.952, 10.83]]}, "structure_after_r2SCAN": {"cell_angstrom": [10.5, 10.5, 30.0], "elements": "O Si O O O Si Si Si Si O O Si O O O O Si O O O O O O Si O Si O O O O O Si O O O O Si O O Si O O Si O Si Si O O O Si Si Si Si O Si Si O Si O O O Si Si O O O O O O O O O O Hf O O O Hf Hf Hf O O O Hf O O O O Hf Hf Hf Hf O Hf Hf O O O O O Hf Hf O O O Hf Hf Hf O O O O O O O Hf O O O O O O O Hf O O Hf Hf Hf O O Hf O O O O Hf O O O O O O Hf Ba Ba O Nd O Ba Nd O Nd Ba O O O O O O O Nd", "tags": "100111011111110000011000110101110111101010111000010100011101000001110001222211122121211111112122112221212221222211121112211212122111221122112212111111111111111111", "positions_angstrom": [[4.748, 9.494, 12.246], [4.524, 10.298, 6.078], [1.972, 4.996, 6.624], [3.3, 10.408, 10.168], [9.858, 4.136, 11.102], [3.628, 2.263, 13.717], [3.104, 3.962, 7.194], [8.702, 4.901, 10.342], [5.984, 9.03, 11.314], [0.586, 8.15, 10.802], [7.958, 5.759, 13.21], [0.686, 9.145, 12.139], [3.301, 1.23, 12.465], [5.255, 2.339, 13.879], [4.598, 0.019, 7.716], [3.506, 0.895, 5.415], [0.924, 6.164, 7.09], [7.426, 4.479, 6.471], [9.435, 8.549, 8.788], [3.217, 3.784, 13.249], [7.103, 10.164, 11.566], [1.912, 10.171, 7.02], [0.801, 6.593, 8.659], [9.848, 1.529, 6.422], [4.678, 3.508, 10.7], [8.416, 4.847, 14.514], [3.828, 8.836, 5.854], [8.677, 1.861, 12.038], [4.62, 3.964, 6.527], [3.146, 5.443, 11.292], [2.018, 3.162, 10.455], [10.261, 7.436, 9.616], [3.237, 8.404, 8.373], [6.044, 1.796, 16.276], [6.494, 7.512, 14.413], [2.832, 6.314, 13.774], [3.396, 10.276, 11.812], [7.57, 10.186, 7.672], [9.993, 4.473, 14.466], [2.565, 8.672, 6.898], [0.317, 0.155, 11.888], [9.697, 3.078, 6.829], [6.045, 2.992, 15.15], [6.57, 7.592, 11.756], [6.535, 6.62, 13.079], [2.15, 1.126, 6.298], [9.974, 0.565, 7.736], [9.91, 5.659, 6.706], [6.497, 2.114, 7.058], [3.239, 4.147, 10.257], [7.138, 0.727, 6.488], [7.745, 1.062, 11.073], [8.919, 4.444, 7.177], [8.658, 4.427, 8.796], [4.135, 9.626, 9.001], [6.18, 3.557, 10.15], [5.456, 9.028, 9.764], [3.692, 5.31, 12.886], [6.092, 4.233, 8.674], [0.007, 8.36, 13.37], [2.488, 2.455, 7.194], [8.942, 10.105, 8.554], [6.124, 3.7, 7.13], [1.508, 7.546, 6.416], [8.492, 1.073, 5.643], [7.208, 4.579, 10.896], [8.799, 0.474, 9.891], [9.156, 6.481, 10.327], [3.309, 4.565, 8.66], [6.03, 0.002, 5.542], [0.724, 1.404, 5.565], [6.711, 2.015, 10.228], [2.449, 3.126, 22.59], [4.199, 4.242, 22.871], [9.452, 5.652, 22.389], [4.192, 5.613, 24.34], [0.912, 6.941, 20.032], [7.484, 0.632, 17.089], [5.963, 5.732, 20.2], [5.952, 1.659, 23.981], [5.95, 0.402, 22.399], [9.518, 4.717, 18.682], [0.698, 0.363, 24.353], [5.691, 0.566, 20.281], [5.946, 8.376, 22.582], [2.805, 1.793, 15.0], [0.624, 9.722, 20.753], [2.459, 9.398, 18.609], [0.558, 8.57, 18.031], [2.466, 10.645, 20.248], [-0.884, 6.067, 20.26], [0.55, 3.238, 19.055], [2.437, 5.653, 22.39], [7.803, 3.399, 18.87], [7.702, 4.241, 22.874], [7.696, 5.616, 24.341], [9.304, 2.396, 19.961], [4.295, 4.572, 20.788], [7.704, 0.363, 24.351], [4.199, 0.364, 24.354], [4.196, 9.494, 22.881], [2.485, 5.635, 20.287], [2.446, 0.402, 22.397], [2.227, 4.407, 18.781], [9.451, 3.126, 22.592], [2.442, 6.904, 23.975], [0.7, 4.243, 22.878], [-0.922, 0.49, 20.276], [9.451, 0.404, 22.393], [9.445, 8.378, 22.585], [4.203, 2.806, 24.4], [0.692, 8.056, 24.404], [7.818, 7.023, 20.486], [1.351, 7.116, 17.017], [5.901, 9.886, 18.641], [2.45, 1.657, 23.981], [6.282, 4.698, 18.464], [9.123, 10.136, 18.536], [7.598, 4.428, 20.716], [0.702, 2.806, 24.408], [4.197, 8.054, 24.403], [0.195, 9.396, 16.304], [0.769, 3.224, 17.073], [5.944, 6.906, 23.97], [9.419, 7.418, 18.511], [5.942, 5.652, 22.385], [4.361, 8.453, 18.648], [7.697, 9.494, 22.877], [9.451, 1.655, 23.981], [3.958, 6.9, 19.822], [4.304, 7.858, 16.818], [7.737, 8.51, 19.006], [5.953, 3.127, 22.587], [7.692, 8.056, 24.402], [4.229, 9.557, 20.727], [0.634, 4.449, 20.792], [0.695, 9.494, 22.878], [2.445, 8.377, 22.591], [3.954, 1.443, 19.805], [8.558, 2.307, 17.307], [0.696, 5.614, 24.351], [7.7, 2.807, 24.408], [7.504, 8.768, 16.964], [9.445, 6.908, 23.974], [0.616, 5.812, 12.52], [3.721, 2.78, 17.418], [2.312, 9.214, 12.405], [6.056, 6.382, 16.528], [6.726, 1.772, 19.147], [-0.068, 1.736, 15.178], [0.05, 5.345, 16.676], [8.333, 5.843, 15.823], [8.678, 8.69, 15.041], [2.592, 8.516, 15.082], [6.11, 7.274, 18.737], [7.715, 9.911, 20.694], [5.278, 4.271, 15.775], [1.077, 1.361, 19.456], [5.295, 5.581, 12.942], [7.528, 3.502, 14.669], [8.282, 0.31, 15.346], [0.115, 2.022, 10.698]]}, "notes_on_the_results": {"known_limit": "Where our DFT code holds a lanthanide's 4f shell in the core, it uses pslibrary's PAW files with an added f projector. That projector was set by agreement with VASP, so a repeat in VASP isn't wholly independent. "}, "run_times": ["melt and quench of 2 cells with the learned potential PET-MAD, 64 runs (162 atoms): 2,136 to 4,537 s each on 4 vCPUs (AMD EPYC, Intel Xeon).", "r²SCAN relaxation in our DFT code, 128 runs (162 atoms): 134 to 1,223 s each on 16 vCPUs (AMD EPYC, Intel Xeon).", "HSE06 single point in our DFT code, 4 runs (162 atoms): 414 to 756 s each on 16 vCPUs (AMD EPYC, Intel Xeon)."]}